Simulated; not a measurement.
{"material": "amorphous SiO₂/largely crystalline HfO₂ with an oxide layer of 75% Sn and 25% Ce", "family": "dipole layers between amorphous silica and largely crystalline hafnia", "design": {"dopant": "Sn", "codopant": "Ce", "share": 25}, "added_cations_1e14_per_cm2": {"Ce": 1.81, "Sn": 5.44}, "method": "Learned potentials made this structure. NEP89 quenched the two films, and PET-MAD relaxed them, and then, with every mass set to 25 u, melted the middle of the stack at 5000 K, held it at 3200 K for 4.5 ps, cooled it to 1400 K in 9 ps and then to 100 K, and relaxed it. r²SCAN at 500 eV (PAW, Γ point, dipole correction) then relaxed it for up to 12 steps, towards 0.12 eV/Å. Atoms tagged 0 stayed where the potentials put them, and those tagged 2 moved as one body. The undoped stacks' and crystalline oxides' values were calculated beforehand in the DFT code, with the same PAW files. A threshold shift is the vacuum step of a blank, which is the same stack with a layer of HfO₂, less this stack's.", "check_against_measurements": "This method missed its check: for six elements, differences between mean shifts were 0.32 V off, where 0.25 was allowed and predicting no change gives 0.44. That supports a large change's direction, and not its size. The other quantities are unchecked. No measured shift was compared for Ce. No measured shift was compared for Sn.", "limits": "There is no silicon channel, gate metal or fixed charge, and the layer was put at the interface by hand. The potentials have no explicit long-range electrostatics. PET-MAD's energies favour large dipoles more than r²SCAN's do, so it probably exaggerates differences between layers. The slab's free faces can set its gap. The melt's height is fixed by an assumed volume for each oxide, which the added thickness mostly repeats.", "note": "This is one small glass. Its step scatters from glass to glass by 0.6 to 1.2 V, depending on the layer, so only the mean of many is a prediction. A state's shares are as the DFT code divides it among the atoms, and another division would give other shares.", "zero_of_the_shifts": "The blank only adds HfO₂ to HfO₂, which should shift nothing, yet its vacuum step lies 0.26 ± 0.05 V from that of the stack with no layer, for an unknown cause. So the zero of these shifts is unsure by about that much, and those from the blank were mostly more negative than the measured ones. This layer's mean shift is negative from the blank and positive from the stack with no layer, so the calculation doesn't show which way it moves a threshold.", "threshold_shift_of_all_cells_V": {"mean": -0.17, "standard_error": 0.061, "cells": 120, "mean_from_the_stack_with_no_layer": 0.108}, "r2SCAN": {"vacuum_step_hafnia_less_silica_eV": -0.56, "slab_gap_eV": 1.331, "highest_filled_state_shares": {"O": 0.95, "Si": 0.0, "Hf": 0.04, "Sn": 0.01, "Ce": 0.01}, "lowest_empty_state_shares": {"O": 0.03, "Si": 0.0, "Hf": 0.0, "Sn": 0.0, "Ce": 0.97}, "threshold_shift_V": -0.408, "largest_force_left_eV_per_angstrom": 0.116, "dopants": {"Ce": {"effective_coordination_number": 4.82, "oxygen_bond_angstrom": 2.167, "share_of_its_oxygens_on_Si": 0.09, "share_of_its_oxygens_on_Hf": 0.64}, "Sn": {"effective_coordination_number": 4.97, "oxygen_bond_angstrom": 2.027, "share_of_its_oxygens_on_Si": 0.15, "share_of_its_oxygens_on_Hf": 0.69}}, "Si_O_Si_bridges": 45, "oxygens_on_one_Si": 6, "O_O_bonds": 0}, "structure_from_the_learned_potentials": {"cell_angstrom": [10.5, 10.5, 30.0], "elements": "O O O Si O O Si O O Si Si Si O O Si Si O Si O Si O Si Si Si O O Si O Si O O O Si Si O O Si O O Si O O Si O O O O O O O O O O Si O Si Si O O Si O O O O O O O O Si O O O O Hf Hf O O O O O O O O Hf Hf O O Hf O O O Hf O O O O Hf Hf O O O O Hf O Hf O O O Hf O Hf Hf O O O O O Hf Hf Hf O O O Hf Hf O O Hf O Hf O O O Hf O Hf O O O O Hf O Hf O O O O Sn Ce O Sn O O O Sn Ce O O O Sn O Sn O O O O O Sn", "tags": "011011110011110001000010000011011101011110111101000011001110011110001010212112212221211212111111112222111222212212111221122122111222221121122211111111111111111111111111", "positions_angstrom": [[9.99, 1.163, 5.601], [6.346, 1.817, 10.403], [6.925, 0.682, 14.066], [6.334, 0.602, 7.391], [10.391, 8.407, 9.528], [8.185, 5.456, 12.806], [9.064, 4.493, 13.739], [0.75, 9.081, 11.756], [8.33, 4.993, 8.094], [7.31, 4.896, 9.358], [0.007, 1.706, 9.502], [4.106, 8.722, 9.91], [7.139, 10.122, 11.506], [0.632, 2.696, 10.634], [10.016, 8.405, 7.982], [2.273, 7.023, 7.211], [2.165, 5.665, 6.313], [7.653, 6.657, 11.866], [5.89, 4.426, 8.677], [10.462, 2.546, 6.39], [2.137, 4.033, 8.383], [7.879, 7.685, 6.168], [3.87, 4.47, 12.055], [8.198, 4.75, 6.477], [9.816, 9.944, 7.481], [5.176, 10.099, 6.839], [4.969, 8.501, 7.061], [7.59, 0.715, 6.373], [7.861, 2.304, 10.718], [7.277, 6.213, 10.325], [8.616, 7.689, 7.606], [6.28, 7.158, 12.579], [0.973, 3.911, 11.619], [9.939, 8.683, 12.656], [2.608, 6.528, 8.736], [7.982, 3.846, 10.385], [9.007, 10.452, 6.156], [3.711, 4.758, 10.453], [4.267, 7.56, 10.985], [6.293, 0.201, 10.246], [8.019, 3.466, 14.475], [3.49, 7.952, 6.617], [4.67, 7.29, 12.516], [8.835, 7.766, 11.878], [8.957, 1.47, 9.885], [8.11, 1.961, 12.282], [8.546, 9.016, 5.404], [9.841, 5.012, 15.099], [6.987, 0.029, 8.756], [0.841, 7.789, 7.26], [8.214, 6.169, 5.634], [1.482, 3.083, 6.03], [4.074, 8.418, 13.449], [7.841, 0.383, 12.807], [6.249, 7.796, 6.323], [5.566, 3.624, 7.278], [2.421, 5.144, 9.547], [3.837, 5.908, 12.908], [0.85, 0.366, 9.706], [2.477, 4.132, 6.798], [10.492, 2.224, 7.973], [5.24, 3.749, 12.404], [4.788, 10.134, 10.349], [2.534, 9.01, 9.714], [2.485, 5.621, 20.946], [5.664, 2.043, 7.591], [4.088, 3.887, 6.65], [4.992, 8.235, 8.65], [1.031, 9.35, 10.201], [6.736, 4.058, 6.23], [1.172, 5.194, 10.612], [9.41, 3.754, 6.047], [3.611, 0.404, 22.582], [9.067, 0.446, 20.479], [2.198, 5.661, 23.067], [7.762, 5.722, 20.808], [5.013, 10.357, 18.807], [8.819, 2.162, 24.546], [8.821, 9.158, 24.548], [4.47, 9.96, 15.839], [1.083, 0.411, 22.782], [6.334, 3.912, 22.782], [0.761, 9.162, 24.594], [6.614, 5.713, 18.998], [10.115, 0.41, 24.174], [7.616, 3.762, 19.157], [2.477, 9.155, 20.92], [2.199, 9.161, 23.067], [7.551, 5.374, 17.183], [8.82, 5.662, 24.549], [2.471, 0.417, 19.127], [9.107, 3.968, 20.48], [7.668, 1.974, 20.909], [2.678, 4.736, 15.946], [4.958, 1.888, 17.521], [7.759, 9.221, 20.956], [3.948, 7.331, 20.479], [6.443, 2.13, 18.902], [8.862, 7.405, 22.589], [3.569, 9.159, 24.54], [8.863, 0.406, 22.591], [0.76, 2.162, 24.595], [1.264, 9.091, 19.192], [5.023, 9.084, 20.908], [1.199, 5.774, 19.352], [6.335, 0.413, 22.781], [3.609, 3.908, 22.584], [1.081, 3.911, 22.779], [4.862, 7.411, 24.168], [10.273, 9.237, 20.652], [7.451, 9.162, 23.074], [2.197, 2.162, 23.066], [0.041, 7.416, 18.889], [6.008, 2.161, 24.595], [2.557, 4.143, 18.81], [5.196, 3.493, 15.348], [10.195, 2.212, 20.482], [4.862, 0.41, 24.167], [10.115, 3.91, 24.173], [3.624, 0.326, 17.329], [2.524, 2.254, 20.924], [1.084, 7.41, 22.781], [6.336, 7.412, 22.783], [3.865, 3.917, 20.421], [4.862, 3.911, 24.168], [6.009, 5.66, 24.596], [10.294, 5.718, 20.818], [5.945, 2.544, 13.886], [7.536, 2.138, 16.998], [7.449, 2.162, 23.073], [3.567, 2.159, 24.537], [3.569, 5.662, 24.538], [0.762, 5.66, 24.593], [10.114, 7.41, 24.173], [10.071, 2.477, 16.815], [9.159, 7.469, 20.459], [3.611, 7.407, 22.582], [4.996, 2.148, 20.358], [10.377, 4.257, 18.784], [8.86, 3.909, 22.591], [7.45, 5.662, 23.075], [6.009, 9.163, 24.595], [3.864, 0.374, 20.568], [5.145, 4.198, 18.506], [10.274, 0.341, 18.668], [2.538, 2.058, 16.961], [9.214, 10.086, 13.054], [8.59, 3.878, 16.519], [1.6, 5.78, 14.641], [0.036, 7.928, 13.952], [3.743, 10.237, 14.07], [4.406, 1.379, 13.346], [1.646, 7.289, 15.877], [5.044, 5.573, 20.636], [6.426, 9.024, 19.393], [1.114, 2.33, 18.716], [1.795, 9.613, 17.206], [2.522, 7.396, 19.042], [7.799, 7.577, 18.957], [8.998, 0.745, 17.098], [2.387, 3.823, 12.477], [0.81, 9.104, 15.519], [10.354, 4.09, 12.777], [9.475, 9.752, 15.971], [7.662, 0.26, 18.796], [1.809, 10.308, 14.322], [5.309, 7.382, 18.876], [3.988, 3.564, 16.923]]}, "structure_after_r2SCAN": {"cell_angstrom": [10.5, 10.5, 30.0], "elements": "O O O Si O O Si O O Si Si Si O O Si Si O Si O Si O Si Si Si O O Si O Si O O O Si Si O O Si O O Si O O Si O O O O O O O O O O Si O Si Si O O Si O O O O O O O O Si O O O O Hf Hf O O O O O O O O Hf Hf O O Hf O O O Hf O O O O Hf Hf O O O O Hf O Hf O O O Hf O Hf Hf O O O O O Hf Hf Hf O O O Hf Hf O O Hf O Hf O O O Hf O Hf O O O O Hf O Hf O O O O Sn Ce O Sn O O O Sn Ce O O O Sn O Sn O O O O O Sn", "tags": "011011110011110001000010000011011101011110111101000011001110011110001010212112212221211212111111112222111222212212111221122122111222221121122211111111111111111111111111", "positions_angstrom": [[9.99, 1.163, 5.601], [6.351, 1.803, 10.443], [6.902, 0.67, 14.021], [6.334, 0.602, 7.391], [10.387, 8.398, 9.529], [8.146, 5.409, 12.808], [9.03, 4.446, 13.729], [0.742, 9.04, 11.772], [8.33, 4.993, 8.094], [7.31, 4.896, 9.358], [-0.004, 1.695, 9.497], [4.109, 8.723, 9.919], [7.176, 10.103, 11.488], [0.618, 2.692, 10.621], [10.016, 8.405, 7.982], [2.273, 7.023, 7.211], [2.165, 5.665, 6.313], [7.642, 6.636, 11.884], [5.89, 4.426, 8.677], [10.462, 2.546, 6.39], [2.137, 4.033, 8.383], [7.879, 7.685, 6.168], [3.836, 4.454, 12.06], [8.198, 4.75, 6.477], [9.816, 9.944, 7.481], [5.176, 10.099, 6.839], [4.969, 8.501, 7.061], [7.59, 0.715, 6.373], [7.871, 2.294, 10.723], [7.278, 6.209, 10.332], [8.616, 7.689, 7.606], [6.268, 7.136, 12.592], [0.944, 3.906, 11.609], [9.949, 8.648, 12.704], [2.608, 6.528, 8.736], [7.968, 3.838, 10.385], [9.007, 10.452, 6.156], [3.693, 4.747, 10.457], [4.27, 7.574, 11.007], [6.307, 0.191, 10.252], [7.978, 3.43, 14.478], [3.49, 7.952, 6.617], [4.657, 7.266, 12.536], [8.847, 7.719, 11.932], [8.939, 1.477, 9.84], [8.191, 1.924, 12.265], [8.546, 9.016, 5.404], [9.819, 4.953, 15.087], [6.987, 0.029, 8.756], [0.841, 7.789, 7.26], [8.214, 6.169, 5.634], [1.482, 3.083, 6.03], [4.057, 8.365, 13.505], [7.862, 0.365, 12.796], [6.249, 7.796, 6.323], [5.566, 3.624, 7.278], [2.409, 5.142, 9.548], [3.821, 5.887, 12.9], [0.828, 0.35, 9.727], [2.477, 4.132, 6.798], [10.492, 2.224, 7.973], [5.182, 3.702, 12.44], [4.801, 10.13, 10.352], [2.533, 9.012, 9.734], [2.649, 5.59, 21.003], [5.664, 2.043, 7.591], [4.088, 3.887, 6.65], [4.992, 8.235, 8.65], [1.023, 9.334, 10.22], [6.736, 4.058, 6.23], [1.152, 5.193, 10.607], [9.41, 3.754, 6.047], [3.777, 0.393, 22.65], [9.19, 0.435, 20.552], [2.364, 5.649, 23.135], [7.92, 5.691, 20.844], [5.059, 10.236, 18.834], [8.985, 2.151, 24.615], [8.987, 9.147, 24.616], [4.532, 10.019, 15.838], [1.249, 0.4, 22.85], [6.5, 3.901, 22.85], [0.927, 9.15, 24.662], [6.749, 5.704, 19.051], [10.281, 0.399, 24.242], [7.827, 3.754, 19.147], [2.633, 9.143, 20.982], [2.365, 9.149, 23.135], [7.584, 5.364, 17.173], [8.986, 5.651, 24.617], [2.557, 0.397, 19.198], [9.267, 3.951, 20.552], [7.827, 2.004, 20.961], [2.74, 4.733, 16.001], [4.935, 1.879, 17.741], [7.898, 9.21, 21.012], [4.096, 7.315, 20.553], [6.56, 2.185, 18.985], [9.028, 7.394, 22.658], [3.735, 9.147, 24.608], [9.029, 0.395, 22.659], [0.927, 2.15, 24.663], [1.391, 9.06, 19.269], [5.184, 9.077, 20.994], [1.344, 5.758, 19.433], [6.501, 0.402, 22.85], [3.776, 3.897, 22.652], [1.248, 3.899, 22.847], [5.029, 7.399, 24.237], [10.413, 9.227, 20.712], [7.617, 9.15, 23.143], [2.363, 2.15, 23.134], [0.17, 7.384, 18.964], [6.175, 2.15, 24.663], [2.758, 4.12, 18.832], [5.139, 3.35, 15.429], [10.346, 2.176, 20.569], [5.028, 0.398, 24.235], [10.281, 3.899, 24.241], [3.683, 0.29, 17.383], [2.67, 2.251, 20.967], [1.25, 7.399, 22.849], [6.502, 7.401, 22.852], [4.028, 3.891, 20.505], [5.029, 3.899, 24.236], [6.175, 5.649, 24.664], [10.449, 5.712, 20.9], [5.862, 2.477, 13.909], [7.505, 2.062, 16.993], [7.615, 2.151, 23.142], [3.734, 2.148, 24.605], [3.736, 5.651, 24.607], [0.928, 5.648, 24.662], [10.281, 7.399, 24.241], [10.044, 2.493, 16.9], [9.298, 7.45, 20.527], [3.778, 7.395, 22.65], [5.16, 2.114, 20.461], [10.58, 4.214, 18.912], [9.026, 3.898, 22.659], [7.616, 5.65, 23.144], [6.175, 9.152, 24.663], [3.994, 0.346, 20.624], [5.331, 4.165, 18.566], [10.35, 0.332, 18.719], [2.569, 2.001, 16.989], [9.213, 10.046, 13.094], [8.524, 3.808, 16.513], [1.542, 5.715, 14.772], [0.06, 7.906, 14.004], [3.711, 10.188, 14.104], [4.34, 1.317, 13.329], [1.409, 7.156, 16.086], [5.204, 5.551, 20.695], [6.548, 9.005, 19.455], [1.227, 2.288, 18.809], [1.865, 9.555, 17.256], [2.662, 7.387, 19.121], [7.929, 7.571, 19.018], [9.034, 0.741, 17.196], [2.352, 3.814, 12.475], [0.787, 9.039, 15.627], [10.319, 4.075, 12.757], [9.491, 9.754, 16.058], [7.736, 0.284, 18.879], [1.788, 10.194, 14.393], [5.441, 7.355, 18.949], [4.001, 3.534, 17.058]]}, "run_times": ["melt and quench of 2 cells with the learned potential PET-MAD, 64 runs (168 atoms): 2,030 to 7,468 s each on 4 vCPUs (AMD EPYC, Intel Xeon).", "r²SCAN relaxation, 128 runs (168 atoms): 374 to 7,427 s each on 16 vCPUs (AMD EPYC, Intel Xeon).", "HSE06 single point, 3 runs (168 atoms): 549 to 1,929 s each on 16 vCPUs (AMD EPYC, Intel Xeon)."]}